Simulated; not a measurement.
{"formula": "Rb2AgCaCl5", "space_group": "Cmc2_1", "property": "effective masses", "method": {"name": "r²SCAN+rVV10 without spin–orbit coupling or phonons, as the bare bands' conductivity masses, averaged over each edge's carriers at 300 K", "program": "The DFT code and BoltzTraP2 26.3.1", "known_error": "We have no test on bands as narrow as its holes', whose masses depend strongly on the functional, and whose real carriers often hop as small polarons, while in our tests the electrons' masses of 12 semiconductors were 8% off HSE06's."}, "notes": ["A carrier's mass is the harmonic mean over directions.", "The distance to the next band is the least at one k-point, among the states within 0.1 eV of the edge.", "Values are capped at 50 mₑ. A heavier mass is only rough, and the interpolation's noise can make it far too light.", "The remaining notes are on the crystal's structure and ground state.", "r²SCAN+rVV10 puts Cu's and Ag's filled d levels too high, so such a compound's gap is typically 1 to 2 eV too narrow, and can close."], "caution": "The crystal's structure or ground state is in some doubt; see the notes after the results.", "values": {"electron_mass_mₑ": 0.49, "electron_masses_by_direction_mₑ": {"along a": 0.44, "along c": 0.48, "along b": 0.58}, "electron_density_of_states_mass_mₑ": 0.49, "effective_density_of_conduction_states_at_300_K_per_cm3": 8.5e+18, "conduction_bottom_at": "Γ", "distance_to_the_next_conduction_band_eV": 0.65, "hole_mass_mₑ": 3.6, "hole_masses_by_direction_mₑ": {"along a": 1.9, "along c": 3.3, "along b": "over 50"}, "hole_density_of_states_mass_mₑ": 4.4, "effective_density_of_valence_states_at_300_K_per_cm3": 2.4e+20, "valence_top_at": "Γ", "distance_to_the_next_valence_band_eV": 0.0}, "structure": {"cell": {"a": 4.19, "b": 18.1, "c": 13.291}, "sites": [["Rb", "4a", 0, 0.1097, 0], ["Rb", "4a", 0, 0.1326, 0.3832], ["Ag", "4a", 0, 0.4862, 0.2252], ["Ca", "4a", 0, 0.2045, 0.6791], ["Cl", "4a", 0, 0.0566, 0.6322], ["Cl", "4a", 0, 0.2864, 0.0434], ["Cl", "4a", 0, 0.3087, 0.3145], ["Cl", "4a", 0, 0.3551, 0.6889], ["Cl", "4a", 0, 0.4961, 0.9105]], "relaxed_in": "r²SCAN+rVV10", "starting_structure": "a calculated one from the Alexandria database"}, "ground_state": {"method": "r²SCAN+rVV10", "program": "dft", "energy_above_hull_meV_per_atom": 13, "magnetic_order": "none"}, "notes_on_the_results": {"notes": ["Holes, whose edge lies at Γ: 1.91 mₑ along a, 3.29 along c and 390 along b, with a harmonic mean of 3.62. Their density-of-states mass, with all bands and valleys, is 4.45 mₑ. At the edge's own wavevector, the next band lies 0.15 eV lower. Among the states within 0.1 eV of the edge, that vertical distance falls to zero.", "The remaining notes are on the crystal's structure and ground state.", "The crystal's relaxation moved far from the starting structure."]}, "run_times": {"this_property": ["r²SCAN+rVV10 single point with band energies, 5 runs (18 atoms, 20 k-points): from 9 s (bands at 28 k-points) to 2.0 min (bands at 320 k-points) on 16 vCPUs, summing to 4.6 min.", "r²SCAN+rVV10 single point with band energies (18 atoms, 20 k-points, bands at 9 k-points): 54 s on 4 vCPUs (Intel Xeon).", "BoltzTraP2, band interpolation and Boltzmann transport (18 atoms, 6 bands, 225 irreducible k-points): 9 s on 4 vCPUs (AMD EPYC).", "Together these used 78 vCPU-minutes."]}}